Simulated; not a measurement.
{"formula": "Fe2B", "space_group": "I4/mcm", "property": "surface energy and work function", "of": {"face": "(1 0 0)", "termination": "half a plane of B, with Fe at 0.85 Å beneath it as cut"}, "method": {"name": "r²SCAN on a slab", "program": "dft", "known_error": "In our r²SCAN tests on four faces of Fe and Ni, work functions were 0.25 to 1.0 eV too low, and Fe's mean surface energy matched measurement; other magnets' are untested."}, "notes": ["The slab was started in the crystal's magnetic order, and no other was tried at the face.", "The surface stress is rough: in our test on one face of a metal, it went from 0.8 to 1.9 N/m with the mesh and the thickness.", "The moments are sizes, for each element's outermost atoms, however deep those lie. Each is within a sphere whose radius is about 0.4 of its atom's shortest bond, so a change in that bond at the face changes the value by that alone.", "The cut leaves half of one plane on each side, and a face that ends in a whole plane can have very different values.", "The cut breaks 46.4 Fe–Fe (2.42 to 2.72 Å), 37.1 Fe–B (2.17 Å) and 4.6 B–B (2.12 Å) bonds per nm², for the two new faces together.", "The slab is bare and stoichiometric. A learned potential (PET-OMat) chose its cut and starting positions, from which r²SCAN relaxed it. A reconstruction may have been missed, and no other thickness was tried.", "The remaining notes are on the crystal's structure and ground state.", "r²SCAN can give a metal moments that are too large, or that the real one lacks, and can choose the wrong order."], "caution": "The crystal's structure or ground state is in some doubt; see the notes after the results.", "values": {"surface_energy_J_per_m2": 3.03, "work_function_eV": 4.69, "tensile_surface_stress_averaged_over_directions_N_per_m": 1.6, "outer_atoms_move_out_from_slab_middle_A": {"B": -0.25}, "moment_within_spheres_of_topmost_atoms_μB": {"Fe": {"least": 2.47, "greatest": 2.96}}, "their_moment_within_spheres_in_the_crystal_μB": {"Fe": 2.45}}, "measured": ["Measured on Fe2B (I4/mcm): work function 3.3 eV."], "structure": {"cell": {"a": 5.095, "c": 4.231}, "sites": [["Fe", "8h", 0.1676, 0.6676, 0], ["B", "4a", 0, 0, 0.25]], "relaxed_in": "r²SCAN", "starting_structure": "a measured one from the Crystallography Open Database", "slab": {"atoms": 60, "thickness_A": 12.7, "surface_cell": {"a": 6.62, "b": 6.62, "gamma": 79.4}}}, "ground_state": {"method": "r²SCAN", "program": "dft", "energy_above_hull_meV_per_atom": 0, "magnetic_order": "ferromagnetic"}, "notes_on_the_results": {"notes": ["Another cut of this face gives 3.25 J/m², as the mean of its two sides.", "The remaining notes are on the crystal's structure and ground state.", "Learned potentials relaxed some other structures of this formula and put them higher, and DFT didn't calculate them, so one may still be lower."]}, "run_times": {"this_property": ["The learned potential PET-OMat, first guess at the structure, which DFT may not use (6 atoms): 8 s on 4 vCPUs (AMD EPYC).", "The learned potential PET-OMat, screening and relaxations of candidate slabs, 4 runs (at most 96 atoms): from 48 s (1 face) to 2.9 min (13 faces) on 16 vCPUs, summing to 5.4 min.", "r²SCAN relaxation in a fixed cell, 4 runs (spin-polarised, cell with vacuum): from 2.8 min (18 atoms, 81 k-points, 4 steps) to 42 min (60 atoms, 36 k-points, 5 steps) on 16 vCPUs, summing to 62 min.", "r²SCAN single point, 6 runs (spin-polarised): from 47 s (6 atoms, 3,380 k-points) to 3.8 min (12 atoms, 2,106 k-points) on 16 vCPUs (AMD EPYC), summing to 14 min.", "r²SCAN single point (6 atoms, 3,042 k-points, spin-polarised): 85 s on 4 vCPUs (AMD EPYC).", "r²SCAN single point (60 atoms, 81 k-points, spin-polarised, cell with vacuum): 13 min on 32 vCPUs (Intel Xeon).", "Together these used 29 vCPU-hours.", "These runs were for 4 cuts of its faces together."]}}